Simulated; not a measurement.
{"formula": "Fe3(BO3)2", "space_group": "Pnnm", "property": "lattice thermal conductivity", "of": {"temperature_K": 600}, "method": {"name": "the phonons' Boltzmann equation with three-phonon, four-phonon and isotope scattering but none by spins, and wave-like tunnelling between branches, on forces from r²SCAN+U", "program": "The DFT code, phono3py 4.13 and FourPhonon 1.3, with our own scripts for the force constants", "known_error": "In our test of r²SCAN near 300 K on 7 crystals with such strongly damped phonons, it was typically a factor of 1.4 from the measured value, and mostly too low. None of those was a metal or a magnet, or held hydrogen."}, "notes": ["The crystal is taken as perfectly ordered, and any mixing of its elements on one kind of site, as in a solid solution, would usually lower the conductivity, and greatly if their masses differ widely.", "The conductivity is a mean over directions, for the perfect lattice as it is at 0 K, whether or not that survives to this temperature.", "The force constants were fitted to the forces in 64 randomly displaced supercells, with Born charges found by perturbation theory with PBEsol+U, on the crystal as relaxed in that, with a U of 3.5 eV on Fe.", "The forces are those of the antiferromagnetic state that was calculated, at 0 K. Heat that the spins carry is left out, and so is their scattering of phonons. That scattering would lower the lattice's part, above all where the spins are disordered. In our test at 300 K, MnF₂, MnO and MnTe, and NiO and Fe₂O₃ with a U, came out at 0.7 to 1.4 times their measured conductivities, but Cr₂O₃ at 3.4 times.", "The strongest bonds set the cubic forces' share, which says little of a loosely held atom.", "The carriers' medians are weighted by the heat that each mode carries, and that of the free path needn't be the product of the other two. These medians follow whichever modes still carry the heat, so more scattering can raise them.", "Branches are counted from the lowest at each wavevector.", "The phonons' mesh has 315 wavevectors, and a listed mode's share of the heat is that of all its equivalent wavevectors together. The modes nearest Γ also stand for the longer waves that the mesh misses, so their shares, and those of the lowest frequencies, depend on the mesh.", "Tunnelling between branches is in the conductivity, and is left out of the shares of the heat and of the medians.", "An element's sites are numbered in the order in which the structure lists them.", "The heat capacity and the diffusivity too are the vibrations' alone.", "Wavevectors q are in the reciprocal axes of the conventional cell.", "The remaining notes are on the crystal's structure and ground state.", "In our tests on oxides, the gap in r²SCAN with a U missed measured ones by 0.5 eV on average, and was about as often too wide as too narrow.", "r²SCAN+U can choose the wrong magnetic order, or give one to a crystal that really has none."], "caution": "Some of these results are doubtful; see the notes after them.", "values": {"conductivity_W_per_m_K": 2.6, "conductivity_by_axis_W_per_m_K": {"a": 2.9, "b": 2.6, "c": 2.3}, "isotopically_pure_conductivity_W_per_m_K": 2.7, "conductivity_in_100_nm_grains_W_per_m_K": 2.3, "conductivity_by_axis_within_one_100_nm_grain_W_per_m_K": {"a": 2.6, "b": 2.4, "c": 1.9}, "frequency_below_which_heat_is_carried_in_100_nm_grains_cm-1": {"50%": 88, "90%": 395}, "percent_of_heat_by_the_lowest_three_branches_in_100_nm_grains": 59, "lattice_thermal_diffusivity_mm2_per_s": 0.73, "isochoric_heat_capacity_MJ_per_m3_K": 3.61, "heat_carriers": {"median_free_path_nm": 7.1, "median_speed_km_per_s": 3.4, "median_lifetime_ps": 2.1, "percent_of_heat_capacity_that_carries_half_the_heat": 0.79}, "frequency_below_which_heat_is_carried_cm-1": {"50%": 79, "90%": 328}, "percent_of_heat_by_frequency_cm-1": {"0 to 100": 63, "100 to 200": 20, "200 to 300": 6, "300 to 400": 3, "400 to 500": 1, "500 to 600": 0, "600 to 700": 1, "700 to 800": 3, "over 800": 3}, "percent_of_heat_by_branch": {"1": 15, "2": 26, "3": 23, "4": 3, "5": 4, "6": 1, "7 to 66": 27}, "modes_that_carry_the_most_heat": [{"branch": 3, "at": "q = (0, 0, 1/5)", "equivalent_wavevectors": 2, "frequency_cm-1": 56, "speed_km_per_s": 6.9, "lifetime_ps": 11, "percent_of_heat": 5.6}, {"branch": 3, "at": "q = (1/9, 0, 0)", "equivalent_wavevectors": 2, "frequency_cm-1": 62, "speed_km_per_s": 7.5, "lifetime_ps": 6.5, "percent_of_heat": 4.1}, {"branch": 2, "at": "q = (1/9, 0, 1/5)", "equivalent_wavevectors": 4, "frequency_cm-1": 46, "speed_km_per_s": 3.9, "lifetime_ps": 13, "percent_of_heat": 3.9}, {"branch": 3, "at": "q = (0, 1/7, 0)", "equivalent_wavevectors": 2, "frequency_cm-1": 61, "speed_km_per_s": 6.9, "lifetime_ps": 5.8, "percent_of_heat": 3.4}, {"branch": 2, "at": "q = (0, 1/7, 1/5)", "equivalent_wavevectors": 4, "frequency_cm-1": 45, "speed_km_per_s": 3.7, "lifetime_ps": 10, "percent_of_heat": 2.7}, {"branch": 3, "at": "q = (1/9, 0, 1/5)", "equivalent_wavevectors": 4, "frequency_cm-1": 79, "speed_km_per_s": 6.7, "lifetime_ps": 3.1, "percent_of_heat": 2.6}, {"branch": 2, "at": "q = (1/9, 1/7, 1/5)", "equivalent_wavevectors": 8, "frequency_cm-1": 53, "speed_km_per_s": 3.6, "lifetime_ps": 5.3, "percent_of_heat": 2.5}, {"branch": 2, "at": "q = (1/9, 1/7, 0)", "equivalent_wavevectors": 4, "frequency_cm-1": 47, "speed_km_per_s": 3.9, "lifetime_ps": 8.3, "percent_of_heat": 2.5}], "heat_capacity_weighted_anharmonic_linewidth_percent_of_frequency": 5.9, "cubic_forces_at_classical_thermal_displacements_percent_of_harmonic": 21, "four_phonon_percent_of_heat_carrying_phonons_scattering": 11, "tunnelling_percent_of_conductivity": 26}, "structure": {"cell": {"a": 4.598, "b": 5.542, "c": 8.591}, "sites": [["Fe", "2a", 0, 0, 0], ["Fe", "4f", 0, 0.5, 0.189], ["B", "4g", 0.4581, 0.2582, 0], ["O", "4g", 0.2496, 0.6926, 0], ["O", "8h", 0.1953, 0.7195, 0.363]], "relaxed_in": "r²SCAN+U (U = 2.5 eV on Fe)", "starting_structure": "a calculated one from the Open Quantum Materials Database"}, "ground_state": {"method": "r²SCAN+U", "program": "dft", "energy_above_hull_meV_per_atom": 5, "magnetic_order": "antiferromagnetic"}, "notes_on_the_results": {"notes": ["Those differ slightly, which adds to the error of any difference between the runs, and can by itself fail a check.", "The conductivity would be 10% higher without four-phonon scattering, and unchanged in the relaxation-time approximation.", "Our own correction for the longest sound waves, which phono3py's mesh samples poorly, gives 12% of the conductivity.", "The grains' walls are taken to scatter every phonon. The conductivity in grains includes 0.67 W/(m K) of tunnelling, which was calculated again with the walls' scattering added to the modes' widths. The values by axis within one grain include tunnelling.", "Tunnelling isn't calculated again for the mean values without four-phonon scattering and with one isotope of each element, but is held at 0.67 W/(m K).", "By the fitted force constants, the lowest optical mode at Γ is 115 cm⁻¹, moving the atoms mostly along b, with 54% of its kinetic energy on Fe (34% on Fe1 and 20% on Fe2) and 38% on O (21% on O2 and 17% on O1); and the lowest mode of the waves that double the cell, at q = (0, 0, 1/2), is 59 cm⁻¹, moving the atoms mostly along b, with 65% of its kinetic energy on Fe (46% on Fe2 and 19% on Fe1) and 29% on O (19% on O2 and 11% on O1). A mode can be low because its atoms are heavy, so these shares needn't show which atom is held most loosely.", "At 600 K its phonons are strongly damped. Heat then also shifts their frequencies, which is left out, and can change the value by a third or more.", "A separate calculation of its harmonic spectrum, by frozen waves, found no imaginary mode at its own wavevectors.", "The remaining notes are on the crystal's structure and ground state.", "The lowest calculated mixture of competing phases rests on the fitted energy of Fe, with which that metal's compounds are usually off by 0.1 eV for each of its atoms, and seldom by over 0.3. Alloys and other metal-rich compounds of Fe are left out in r²SCAN+U, and one of them might lower the mixture."]}, "run_times": {"this_property": ["Drawing of randomly displaced supercells: 3 s on 4 vCPUs (AMD EPYC).", "r²SCAN+U single point, 67 runs (spin-polarised): from 32 s (66 atoms, 2×2×2 k-mesh) to 11 min (110 atoms, 4 k-points) on 16 vCPUs, summing to 2.9 h.", "r²SCAN+U single point, with its SCF unconverged (88 atoms, 2×2×2 k-mesh, spin-polarised): 5.2 min on 16 vCPUs (AMD EPYC).", "r²SCAN+U single point (88 atoms, 2×2×2 k-mesh, spin-polarised): 26 min on 32 vCPUs (Intel Xeon).", "PBEsol+U single point, 4 runs (22 atoms, spin-polarised): from 11 s (24 k-points, light settings) to 56 s (48 k-points) on 4 vCPUs (Intel Xeon), summing to 2.1 min.", "PBEsol+U single point (22 atoms, 180 k-points, spin-polarised): 34 s on 16 vCPUs (Intel Xeon).", "PBEsol+U search for the lowest filling of the orbitals, 2 runs (22 atoms, 18 k-points, spin-polarised, light settings): 38 to 83 s each on 4 vCPUs (Intel Xeon).", "PBEsol+U relaxation (22 atoms, 48 k-points, spin-polarised, 7 steps): 11 s on 16 vCPUs (AMD EPYC).", "PBEsol+U single point with band energies, 2 runs (22 atoms, 180 k-points, spin-polarised): 22 s (bands at 27 k-points) and 87 s (bands at 99 k-points) on 16 vCPUs (Intel Xeon).", "PBEsol+U DFPT permittivity and Born charges with their ground state (22 atoms, 90 k-points, 144-point k-mesh for the field's response in a reduced basis, spin-polarised): 2.6 min on 16 vCPUs (AMD EPYC).", "phono3py and FourPhonon, phonon Boltzmann transport with three-phonon scattering and randomly sampled four-phonon processes, after a fit of force constants to given forces (22 atoms, 315 three-phonon q-points): 7.7 min on 16 vCPUs (AMD EPYC).", "Together these used 65 vCPU-hours."]}}